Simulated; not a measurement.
{"formula": "BaMnTeO6", "space_group": "P312", "property": "dielectric response", "method": {"name": "r²SCAN+U (U = 1.7 eV on Mn) finite displacements for the vibrations and the Born charges, by forces and Berry phases, and HSE06 perturbation theory for the electronic permittivity, at 0 K, in its magnetic order and averaged over that order's domains", "program": "dft", "known_error": "In our tests of this method on magnetic insulators in which HSE06 gave a value, most of them with a U, the electronic permittivity was typically 5% from the measured one (12 crystals, whose mean errors reached 10%), and the static one typically 7% (15, many measured at room temperature, whose mean errors reached 21%)."}, "notes": ["Perturbation theory here doesn't take r²SCAN with spin, so the electronic permittivity is HSE06's, on the same structure.", "The indices and the reflectance, at normal incidence, hold well below the gap and above the vibrations, and the polarisability is by Clausius and Mossotti's relation. A single permittivity is a mean over directions, and the single index and the reflectance follow from the mean electronic permittivity. The principal indices are listed lowest first, and the birefringence is their spread.", "Tensors have x along a and y in the plane of a and b, and a Born tensor is that of the atom at its site's listed position, with a row for each direction of the field.", "The listed frequencies are harmonic, at Γ and transverse, with each degenerate set given once. Stability away from Γ wasn't calculated.", "The static permittivity is for a cell that keeps its shape, so it leaves out any part from a piezoelectric strain.", "The values leave out spin–orbit coupling.", "The remaining notes are on the crystal's structure and ground state.", "In our tests on oxides, the gap in r²SCAN with a U missed measured ones by 0.5 eV on average, and was about as often too wide as too narrow.", "r²SCAN+U can choose the wrong magnetic order, or give one to a crystal that really has none."], "structure": {"cell": {"a": 5.115, "c": 5.824}, "sites": [["Ba", "1a", 0, 0, 0], ["Mn", "1d", "1/3", "2/3", 0.5], ["Te", "1f", "2/3", "1/3", 0.5], ["O", "6l", 0.0028, 0.386, 0.6854]], "relaxed_in": "r²SCAN+U (U = 1.7 eV on Mn)", "starting_structure": "a calculated one from the Alexandria database"}, "values": {"static_permittivity": 10.6, "electronic_permittivity": 3.81, "ionic_permittivity": 6.81, "refractive_index": 1.95, "principal_refractive_indices": [1.755, 2.044, 2.044], "birefringence": 0.29, "reflectance_below_the_gap": 0.104, "electronic_polarisability_Å3_per_formula_unit": 15.2, "static_permittivity_tensor": [[12.0, 0, 0], [0, 12.0, 0], [0, 0, 7.78]], "electronic_permittivity_tensor": [[4.18, 0, 0], [0, 4.18, 0], [0, 0, 3.08]], "born_charges_e": [{"site": "Ba", "mean": 2.96, "tensor": [[2.51, 0, 0], [0, 2.51, 0], [0, 0, 3.86]]}, {"site": "Mn", "mean": 3.5, "tensor": [[4.24, 0, 0], [0, 4.24, 0], [0, 0, 2.02]]}, {"site": "Te", "mean": 4.86, "tensor": [[6.08, 0, 0], [0, 6.08, 0], [0, 0, 2.4]]}, {"site": "O", "mean": -1.89, "tensor": [[-2.21, -0.59, 0.08], [-0.87, -2.06, 0.58], [-0.1, 0.52, -1.38]]}], "infrared_active_frequencies_cm-1": [94, 124, 207, 218, 267, 327, 385, 471, 510, 576, 576, 634, 688], "permittivity_that_each_adds": [1.88, 1.22, 0.0, 0.23, 0.08, 0.89, 0.02, 1.64, 0.4, 0.13, 0.04, 0.23, 0.05], "other_optical_frequencies_cm-1": [302, 627, 694], "highest_polar_longitudinal_frequency_cm-1": 716}, "ground_state": {"method": "r²SCAN+U", "program": "dft", "energy_above_hull_meV_per_atom": 0, "magnetic_order": "antiferromagnetic"}, "notes_on_the_results": {"notes": ["Of the 6.81 that the ions add to the mean permittivity, 1.88 comes from the vibration at 94 cm⁻¹ (kinetic energy 67% Ba, 15% Te and 12% O), 1.64 from that at 471 cm⁻¹ (77% O and 23% Mn) and 1.22 from that at 124 cm⁻¹ (60% Ba and 27% O). The polar vibrations' mean frequency, weighted by what each adds and taken over inverse squares, is 146 cm⁻¹.", "The lowest optical vibration's kinetic energy is 67% Ba, 15% Te and 12% O, and the highest one's 100% O.", "For comparison, the crystal was relaxed again and calculated wholly in PBEsol, with a U of 3.9 eV on Mn. Its volume there is 0.7% smaller. Its gap on the k-mesh is then 2.47 eV. That gives a mean electronic permittivity of 4.41 and a static one of 11.5, with the lowest vibration at 93 cm⁻¹. That relaxation, and any run in PBEsol with phonons or Berry phases, count in this record's times, but not in its values."]}, "run_times": {"this_property": ["r²SCAN+U finite-difference Γ-point phonons with their ground state (18 atoms, 60 k-points, spin-polarised): 4.9 min on 16 vCPUs (AMD EPYC).", "r²SCAN+U single point with Berry-phase polarisation, 28 runs (18 atoms, 120 k-points, spin-polarised): 18 to 39 s each on 16 vCPUs (AMD EPYC), summing to 13 min.", "HSE06 single point (18 atoms, 18 k-points, spin-polarised): 23 s on 16 vCPUs (AMD EPYC).", "HSE06 DFPT permittivity and Born charges with their ground state (18 atoms, 18 k-points, further k-points of its own for the field's response, spin-polarised): 2.4 min on 32 vCPUs (AMD EPYC).", "PBEsol+U single point (18 atoms, 36 k-points, spin-polarised): 12 s on 4 vCPUs (AMD EPYC 9R45).", "PBEsol+U single point (18 atoms, 150 k-points, spin-polarised): 21 s on 16 vCPUs (AMD EPYC).", "PBEsol+U relaxation (18 atoms, 36 k-points, spin-polarised, 6 steps): 13 s on 16 vCPUs (AMD EPYC).", "PBEsol+U single point with band energies (18 atoms, 150 k-points, bands at 67 k-points, spin-polarised): 1.7 min on 4 vCPUs (Intel Xeon 6975P-C).", "PBEsol+U single point with band energies (18 atoms, 150 k-points, bands at 12 k-points, spin-polarised): 17 s on 16 vCPUs (AMD EPYC).", "PBEsol+U DFPT Γ-point phonons, permittivity and Born charges with their ground state (18 atoms, 60 k-points, further k-points of its own for the field's response, spin-polarised): 84 s on 16 vCPUs (AMD EPYC).", "Together these used 6.8 vCPU-hours."]}}